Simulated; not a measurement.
{"material": "amorphous Sn₆₀Mg₂₉Zn₁₁ oxide", "family": "amorphous oxide semiconductors", "design": {"base": "Sn", "second": "Zn", "second_percent": 11, "third": "Mg", "third_percent": 29, "fourth": null, "fourth_percent": 0}, "nominal_atomic_percent": {"Mg": 11.15, "O": 61.54, "Sn": 23.08, "Zn": 4.23}, "method": "One cell of this glass, which learned potentials quenched from the melt and DFT then relaxed. One cell's values scatter about the glass's. Springs kept the hot anions from pairing. So fast a quench leaves more disorder than a real glass has, and the composition may really crystallise or unmix. VASP then calculated the cells in r²SCAN+rVV10 at one k-point, without spin. A cell counts as relaxed if no force is over 0.15 eV/Å. A learned potential proposes how the ions follow a strain or a field, and directions in which it slides are pinned. That can leave one cell's modulus a fifth too high. The moduli are Voigt's averages, an upper bound. Neighbours are counted within 1.32 times the cation's usual distance to its three nearest anions, and their means are over the cations. The mean bond length averages each kind of bond's median. The formation energy is from the elements' crystals and molecules, whose runs had their own cutoff and k-meshes, with no correction. The electrons' responses are plain r²SCAN's. ε∞ is from our DFT code, by perturbation theory on a 3×3×3 mesh, with the cells as VASP had relaxed them. The ions' part of κ is VASP's, with Born charges from a finite field at one k-point. The spectrum is VASP's, of independent electrons on a 3×3×3 mesh, with the empty bands raised by HSE06's shift. Tauc's line is fitted where α is 30,000 to 200,000 per cm, and no gap is given where it ends well below the cells' lowest transitions. The index is at 633 nm, from our DFT code's ε∞, with that spectrum's dispersion.", "check_against_measurements": {"summary": "Against measurements on dense films and bulk glasses of oxides and oxynitrides, this method's mean error, and its root-mean-square error in a change, were: density 1% low and 5% (45 cases); Young's modulus 18% low and 21% (29 cases); index 1% high and 3% (34 cases); dielectric constant κ 3% low and 37% (76 cases); Tauc gap 13% low and 23% (31 cases, and 1 with no value). Over amorphous materials of all sorts, they were 1% high and 2% for 50 bond lengths, and 1% high and 13% for 53 coordination numbers. No formation energy or thermal conductivity was compared. Those cases had ε∞ from VASP's finite field at one k-point, so the index and κ with our DFT code's ε∞ haven't been compared with measurements.", "properties": {"density": {"bar": "met", "least_change_taken_as_resolved": "12%"}, "Young's modulus": {"bar": "missed, with an error in a change of 21% (23% among films), against a bar of 11% and 64% for predicting no change", "least_change_taken_as_resolved": "26%"}, "refractive index": {"bar": "missed, with an error in a change of 4.1% among films, against a bar of 3.5% and 19% for predicting no change", "least_change_taken_as_resolved": "7%"}, "dielectric constant κ": {"bar": "missed, with an error in a change of 37% (45% among films), against a bar of 15% and 90% for predicting no change", "least_change_taken_as_resolved": "57%"}, "mean bond length": {"bar": "missed, with an error in a change of 2.7% among films, against a bar of 2% and 22% for predicting no change", "least_change_taken_as_resolved": "4%"}, "mean coordination number": {"bar": "missed, with an error in a change of 13% (15% among films), against a bar of 10% and 69% for predicting no change", "least_change_taken_as_resolved": "17%"}}}, "atoms_in_the_cell": {"Mg": 11, "O": 61, "Sn": 23, "Zn": 4}, "density_g_per_cm3": 5.747, "youngs_modulus_gpa": 139.308, "mean_coordination": 5.474, "mean_bond_length_angstrom": 2.055, "formation_energy_ev_per_atom": -2.01, "static_dielectric_constant": 13.27, "refractive_index": 2.022, "bulk_modulus_gpa": 114.325, "shear_modulus_gpa": 53.708, "electronic_dielectric_constant": 3.919, "hse06_gap_between_levels_at_gamma_ev": 2.648, "failures": [], "structure_from_the_learned_potential": {"cubic_cell_side_angstrom": 10.713, "positions_angstrom": {"Mg": [[0.146, 5.072, 6.313], [2.852, 4.443, 10.52], [3.896, 2.015, 2.734], [1.429, 9.642, 3.088], [6.739, 7.51, 4.066], [8.746, 2.8, 7.18], [3.466, 3.711, 5.193], [4.657, 7.798, 1.856], [6.525, 2.597, 5.053], [1.329, 9.151, 6.092], [5.572, 8.096, 9.882]], "O": [[0.473, 0.572, 2.053], [6.633, 8.643, 2.196], [10.03, 9.803, 7.063], [6.15, 6.657, 0.403], [10.566, 1.947, 7.072], [3.781, 5.189, 8.938], [1.143, 5.759, 10.262], [1.573, 3.616, 1.179], [8.342, 3.536, 0.473], [3.044, 7.878, 6.047], [0.56, 3.714, 5.052], [7.24, 9.62, 7.34], [3.238, 0.924, 1.135], [4.117, 3.386, 1.247], [10.248, 0.66, 4.7], [6.331, 1.201, 0.691], [5.716, 9.016, 4.785], [4.132, 5.15, 6.369], [2.621, 2.465, 6.475], [10.083, 3.241, 2.545], [9.582, 8.312, 1.864], [8.989, 7.183, 7.752], [9.432, 5.866, 5.224], [1.881, 10.664, 7.506], [10.355, 8.165, 9.698], [9.554, 4.685, 7.783], [10.554, 2.111, 9.997], [6.734, 5.538, 8.485], [8.621, 0.51, 1.328], [1.297, 10.644, 10.179], [4.607, 7.828, 8.229], [7.795, 2.074, 8.704], [4.917, 0.59, 9.023], [0.371, 5.932, 2.672], [4.473, 8.999, 0.388], [2.872, 2.353, 9.566], [7.693, 1.273, 6.13], [4.511, 10.454, 6.486], [0.633, 8.353, 4.38], [2.244, 2.382, 3.729], [7.447, 8.73, 10.08], [7.17, 3.992, 6.379], [1.129, 6.288, 7.527], [8.197, 6.266, 2.807], [7.961, 0.075, 3.684], [3.363, 6.096, 1.259], [2.826, 5.099, 3.791], [4.952, 3.336, 3.962], [8.74, 6.022, 10.542], [5.146, 2.398, 6.979], [7.859, 2.667, 3.565], [5.088, 0.573, 3.308], [2.122, 10.623, 4.791], [6.445, 4.507, 1.728], [8.447, 8.434, 4.795], [1.497, 8.69, 1.285], [9.355, 10.636, 9.548], [3.329, 8.713, 3.233], [5.665, 3.463, 9.687], [6.503, 6.892, 6.021], [5.104, 6.566, 3.4]], "Sn": [[1.475, 6.754, 1.211], [8.595, 10.281, 5.581], [7.99, 5.788, 6.736], [5.588, 8.582, 6.701], [7.944, 7.558, 0.975], [1.17, 4.035, 3.128], [8.786, 8.956, 8.601], [8.532, 1.682, 10.431], [8.286, 4.233, 2.452], [0.253, 0.615, 8.494], [9.797, 7.307, 3.791], [3.53, 1.171, 7.682], [3.144, 6.485, 7.554], [4.647, 1.899, 10.577], [6.939, 4.884, 10.425], [6.672, 10.631, 2.176], [5.33, 4.242, 7.776], [10.291, 6.206, 9.07], [4.057, 10.067, 4.519], [4.633, 4.827, 2.58], [9.444, 1.332, 2.995], [1.41, 1.715, 0.551], [1.114, 1.738, 5.414]], "Zn": [[2.88, 9.792, 0.166], [10.52, 9.545, 0.509], [3.336, 6.988, 4.332], [6.513, 0.962, 7.753]]}}, "structure_relaxed_by_dft": {"cubic_cell_side_angstrom": 10.696, "positions_angstrom": {"Mg": [[0.157, 5.051, 6.316], [2.847, 4.452, 10.507], [3.892, 2.011, 2.733], [1.43, 9.631, 3.085], [6.731, 7.492, 4.062], [8.727, 2.795, 7.157], [3.455, 3.71, 5.191], [4.655, 7.777, 1.855], [6.507, 2.583, 5.037], [1.326, 9.133, 6.085], [5.57, 8.097, 9.872]], "O": [[0.467, 0.563, 2.041], [6.625, 8.613, 2.201], [10.016, 9.782, 7.044], [6.138, 6.649, 0.403], [10.545, 1.942, 7.054], [3.78, 5.189, 8.928], [1.15, 5.764, 10.25], [1.565, 3.615, 1.17], [8.33, 3.53, 0.468], [3.049, 7.872, 6.041], [0.543, 3.7, 5.038], [7.22, 9.602, 7.33], [3.231, 0.922, 1.135], [4.106, 3.382, 1.246], [10.227, 0.648, 4.684], [6.322, 1.208, 0.693], [5.713, 9.005, 4.774], [4.117, 5.147, 6.358], [2.612, 2.455, 6.46], [10.07, 3.224, 2.535], [9.572, 8.303, 1.874], [8.976, 7.169, 7.744], [9.427, 5.848, 5.22], [1.876, 10.651, 7.485], [10.345, 8.16, 9.683], [9.543, 4.671, 7.78], [10.536, 2.112, 9.978], [6.731, 5.532, 8.473], [8.609, 0.497, 1.312], [1.296, 10.623, 10.152], [4.596, 7.825, 8.228], [7.767, 2.086, 8.684], [4.91, 0.576, 9.016], [0.365, 5.922, 2.668], [4.494, 9.009, 0.407], [2.861, 2.346, 9.536], [7.682, 1.271, 6.117], [4.501, 10.446, 6.477], [0.647, 8.331, 4.373], [2.24, 2.379, 3.718], [7.449, 8.715, 10.067], [7.154, 3.981, 6.363], [1.131, 6.286, 7.52], [8.184, 6.248, 2.811], [7.937, 0.065, 3.671], [3.365, 6.1, 1.257], [2.817, 5.095, 3.787], [4.938, 3.324, 3.964], [8.737, 6.008, 10.536], [5.131, 2.394, 6.97], [7.838, 2.656, 3.552], [5.082, 0.573, 3.302], [2.115, 10.604, 4.779], [6.436, 4.499, 1.727], [8.44, 8.411, 4.792], [1.505, 8.686, 1.286], [9.324, 10.632, 9.512], [3.327, 8.699, 3.224], [5.645, 3.467, 9.674], [6.486, 6.879, 6.016], [5.099, 6.556, 3.4]], "Sn": [[1.479, 6.751, 1.221], [8.572, 10.259, 5.567], [7.98, 5.78, 6.72], [5.572, 8.569, 6.688], [7.94, 7.544, 0.978], [1.164, 4.031, 3.12], [8.777, 8.944, 8.579], [8.514, 1.681, 10.405], [8.279, 4.221, 2.443], [0.251, 0.615, 8.477], [9.788, 7.289, 3.791], [3.522, 1.172, 7.678], [3.141, 6.48, 7.549], [4.638, 1.901, 10.559], [6.923, 4.88, 10.41], [6.65, 10.601, 2.162], [5.33, 4.239, 7.756], [10.275, 6.197, 9.063], [4.05, 10.052, 4.513], [4.633, 4.816, 2.583], [9.421, 1.319, 2.982], [1.404, 1.715, 0.546], [1.11, 1.727, 5.396]], "Zn": [[2.88, 9.777, 0.186], [10.504, 9.542, 0.519], [3.32, 6.976, 4.322], [6.497, 0.948, 7.742]]}}, "run_times": ["r²SCAN response to a field in our DFT code, 4 runs (99 to 101 atoms): 26 to 30 s each on one H100."]}